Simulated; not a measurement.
{"material": "amorphous SiO₂/largely crystalline HfO₂ with an oxide layer of 75% Lu and 25% Pm", "family": "dipole layers between amorphous silica and largely crystalline hafnia", "design": {"dopant": "Pm", "codopant": "Lu", "share": 75}, "added_cations_1e14_per_cm2": {"Lu": 5.44, "Pm": 1.81}, "method": "Learned potentials made this structure. NEP89 quenched the two films, and PET-MAD relaxed them, and then, with every mass set to 25 u, melted the middle of the stack at 5000 K, held it at 3200 K for 4.5 ps, cooled it to 1400 K in 9 ps and then to 100 K, and relaxed it. r²SCAN in our DFT code at 500 eV (PAW, Γ point, dipole correction) then relaxed it for up to 12 steps, towards 0.12 eV/Å. Atoms tagged 0 stayed where the potentials put them, and those tagged 2 moved as one body. The undoped stacks' and crystalline oxides' values were calculated beforehand in our DFT code, with the same PAW files. A threshold shift is the vacuum step of a blank, which is the same stack with a layer of HfO₂, less this stack's. The learned potential is poor for open 4f shells, so it melted La in place of Pm, and only the DFT relaxation tells the two apart. There Pm is trivalent, with its 4f electrons held in the core, so their levels are left out of the gap.", "check_against_measurements": "This method missed its check: for six elements, differences between mean shifts were 0.32 V off, where 0.25 was allowed and predicting no change gives 0.44. That supports a large change's direction, and not its size. The other quantities are unchecked. No measured shift was compared for Lu. No measured shift was compared for Pm.", "limits": "There is no silicon channel, gate metal or fixed charge, and the layer was put at the interface by hand. The potentials have no explicit long-range electrostatics. PET-MAD's energies favour large dipoles more than r²SCAN's do, so it probably exaggerates differences between layers. The slab's free faces can set its gap. The melt's height is fixed by an assumed volume for each oxide, which the added thickness mostly repeats.", "note": "This is one small glass. Its step scatters from glass to glass by 0.6 to 1.2 V, depending on the layer, so only the mean of many is a prediction. A state's shares are as our DFT code divides it among the atoms, and another division would give other shares.", "caution": "Some of these results are doubtful; see the notes after them.", "zero_of_the_shifts": "The blank only adds HfO₂ to HfO₂, which should shift nothing, yet its vacuum step lies 0.26 ± 0.05 V from that of the stack with no layer, for an unknown cause. So the zero of these shifts is unsure by about that much, and those from the blank were mostly more negative than the measured ones.", "threshold_shift_of_all_cells_V": {"mean": -0.288, "standard_error": 0.068, "cells": 128, "mean_from_the_stack_with_no_layer": -0.024}, "r2SCAN": {"vacuum_step_hafnia_less_silica_eV": -0.863, "slab_gap_eV": 3.579, "highest_filled_state_shares": {"O": 0.91, "Si": 0.0, "Hf": 0.01, "Pm": 0.01, "Lu": 0.06}, "lowest_empty_state_shares": {"O": 0.46, "Si": 0.0, "Hf": 0.54, "Pm": 0.0, "Lu": 0.0}, "threshold_shift_V": -0.812, "largest_force_left_eV_per_angstrom": 0.097, "dopants": {"Lu": {"effective_coordination_number": 5.27, "oxygen_bond_angstrom": 2.21, "share_of_its_oxygens_on_Si": 0.5, "share_of_its_oxygens_on_Hf": 0.45}, "Pm": {"effective_coordination_number": 4.68, "oxygen_bond_angstrom": 2.301, "share_of_its_oxygens_on_Si": 0.6, "share_of_its_oxygens_on_Hf": 0.3}}, "Si_O_Si_bridges": 42, "oxygens_on_one_Si": 12, "O_O_bonds": 0}, "structure_from_the_learned_potentials": {"cell_angstrom": [10.5, 10.5, 29.0], "elements": "O O O Si O O O Si Si Si O O O O Si O O O O O O O O O O Si Si O O O Si Si O Si O O Si O O O Si Si Si O Si O O Si O O O O O O O O Si O Si O O Si Si O Si O Si Si O Si O O O Hf O O Hf O O Hf O O O Hf O O Hf Hf Hf O O Hf Hf O O O Hf Hf O O O O O O O Hf O Hf Hf Hf O O O O O O O Hf O O Hf O O Hf O Hf O O O Hf Hf O Hf O O O O O O O O Hf Hf O Pm Lu Lu Lu O O O O O O O O Lu O Lu O O O Pm Lu", "tags": "10011101101011011000001010011010111000100000101001110010001011000011011122122111111212222111221121222212211112121222111122112111111121211222212111111111111111111111", "positions_angstrom": [[6.452, 9.378, 12.484], [8.244, 7.063, 5.198], [1.873, 1.411, 7.017], [4.246, 4.78, 11.828], [2.962, 5.622, 12.508], [2.498, 6.237, 10.121], [1.326, 9.439, 7.286], [7.041, 5.569, 11.196], [9.655, 2.637, 9.586], [7.905, 9.722, 8.493], [5.919, 9.387, 20.066], [9.821, 8.393, 6.476], [7.618, 6.496, 12.365], [4.675, 3.848, 13.092], [4.308, 3.884, 6.406], [0.571, 3.781, 13.981], [6.544, 1.347, 11.7], [9.495, 9.501, 8.823], [7.973, 9.884, 5.283], [5.726, 4.216, 5.683], [7.394, 2.097, 5.55], [3.8, 10.243, 7.511], [0.878, 10.235, 11.819], [7.485, 3.846, 7.6], [7.471, 5.735, 9.606], [7.238, 3.66, 5.987], [0.405, 1.994, 6.766], [0.02, 2.043, 10.833], [7.336, 3.97, 11.64], [1.698, 5.361, 7.753], [6.703, 0.146, 15.803], [2.68, 9.256, 8.134], [3.603, 3.871, 10.639], [2.358, 9.677, 11.38], [8.192, 2.057, 9.91], [7.784, 0.582, 7.612], [1.443, 4.853, 6.222], [3.001, 4.612, 5.712], [8.24, 7.614, 17.975], [8.394, 4.509, 5.208], [8.338, 4.94, 8.457], [3.43, 1.327, 7.407], [1.965, 6.646, 8.692], [0.536, 7.417, 8.749], [7.203, 10.32, 11.465], [4.382, 4.26, 8.01], [9.49, 4.231, 9.409], [0.031, 8.687, 7.879], [7.431, 8.528, 7.455], [2.453, 9.601, 9.743], [3.457, 0.005, 12.167], [5.452, 9.597, 15.463], [0.649, 3.451, 6.13], [0.347, 5.81, 5.419], [7.088, 9.833, 9.884], [4.195, 2.248, 6.319], [9.213, 5.822, 5.734], [9.158, 5.789, 7.361], [6.98, 2.615, 10.797], [9.852, 1.128, 5.886], [6.802, 0.249, 17.421], [10.196, 0.831, 11.887], [8.248, 0.815, 6.059], [3.086, 7.684, 8.073], [8.273, 8.459, 6.039], [10.147, 2.132, 8.162], [1.92, 6.579, 11.575], [4.37, 3.319, 9.324], [3.798, 1.894, 8.879], [9.894, 2.758, 14.413], [2.417, 8.102, 12.001], [5.878, 3.09, 9.762], [9.143, 1.033, 21.526], [5.22, 9.87, 22.227], [6.95, 5.478, 18.555], [3.946, 2.727, 23.425], [5.419, 6.19, 21.914], [2.787, 1.867, 14.987], [9.626, 7.814, 20.974], [2.28, 4.118, 19.738], [4.814, 7.015, 14.668], [8.569, 9.761, 19.799], [0.791, 2.613, 19.938], [2.839, 7.753, 23.171], [7.927, 9.991, 15.009], [1.051, 4.403, 21.732], [5.313, 2.657, 21.884], [7.773, 0.99, 23.062], [0.381, 6.399, 21.714], [6.051, 1.481, 15.069], [2.903, 9.567, 15.102], [2.405, 0.6, 19.274], [2.599, 4.406, 23.034], [3.4, 9.708, 23.62], [8.901, 3.895, 21.177], [7.261, 6.846, 20.936], [10.48, 2.601, 21.991], [9.891, 8.669, 18.643], [6.018, 8.139, 22.716], [6.868, 5.978, 23.412], [3.805, 4.31, 21.389], [6.333, 4.376, 21.507], [4.233, 3.748, 15.99], [8.733, 9.511, 23.025], [1.144, 8.348, 22.262], [8.237, 5.852, 16.876], [0.764, 9.949, 19.739], [3.924, 9.193, 16.887], [7.66, 3.853, 19.507], [7.994, 7.612, 22.586], [2.469, 5.569, 15.322], [9.142, 2.66, 23.544], [10.112, 9.771, 17.133], [1.468, 2.736, 23.596], [1.569, 6.162, 23.475], [1.123, 0.744, 22.056], [3.883, 0.653, 17.492], [6.591, 7.601, 19.188], [3.123, 5.486, 18.298], [8.575, 1.968, 18.9], [10.23, 9.84, 21.463], [3.872, 7.78, 21.513], [0.645, 7.126, 18.413], [3.09, 2.403, 16.961], [6.156, 0.047, 23.802], [1.338, 5.908, 17.001], [6.182, 2.505, 19.704], [1.42, 1.251, 17.699], [10.11, 5.577, 16.107], [3.289, 7.261, 19.406], [7.089, 0.58, 19.368], [5.015, 6.448, 19.901], [7.905, 4.304, 22.91], [3.156, 9.239, 18.916], [6.436, 0.929, 21.498], [0.578, 7.776, 14.388], [1.97, 6.184, 20.439], [6.666, 2.743, 23.392], [9.298, 6.036, 22.922], [3.822, 0.931, 21.548], [4.024, 6.018, 23.433], [10.244, 2.521, 17.912], [2.698, 1.126, 23.195], [1.439, 3.856, 17.635], [10.286, 9.818, 15.012], [2.686, 7.554, 14.402], [4.147, 0.443, 14.088], [6.362, 3.507, 14.557], [5.153, 7.732, 17.687], [5.399, 5.726, 11.251], [6.627, 4.988, 15.979], [10.137, 1.419, 13.418], [8.132, 7.054, 15.188], [8.818, 0.004, 11.731], [9.15, 4.267, 18.095], [0.427, 6.245, 11.816], [6.628, 7.972, 14.072], [8.473, 3.494, 14.198], [2.696, 3.853, 14.194], [3.338, 2.55, 19.126], [9.982, 2.144, 15.921], [2.732, 7.555, 16.742], [9.68, 5.967, 13.728], [4.63, 5.852, 16.473]]}, "structure_after_r2SCAN": {"cell_angstrom": [10.5, 10.5, 29.0], "elements": "O O O Si O O O Si Si Si O O O O Si O O O O O O O O O O Si Si O O O Si Si O Si O O Si O O O Si Si Si O Si O O Si O O O O O O O O Si O Si O O Si Si O Si O Si Si O Si O O O Hf O O Hf O O Hf O O O Hf O O Hf Hf Hf O O Hf Hf O O O Hf Hf O O O O O O O Hf O Hf Hf Hf O O O O O O O Hf O O Hf O O Hf O Hf O O O Hf Hf O Hf O O O O O O O O Hf Hf O Pm Lu Lu Lu O O O O O O O O Lu O Lu O O O Pm Lu", "tags": "10011101101011011000001010011010111000100000101001110010001011000011011122122111111212222111221121222212211112121222111122112111111121211222212111111111111111111111", "positions_angstrom": [[6.425, 9.405, 12.514], [8.244, 7.063, 5.198], [1.873, 1.411, 7.017], [4.362, 4.799, 11.8], [3.083, 5.631, 12.476], [2.557, 6.196, 10.078], [1.326, 9.439, 7.286], [7.147, 5.546, 11.19], [9.663, 2.615, 9.591], [7.905, 9.722, 8.493], [6.317, 9.086, 19.869], [9.821, 8.393, 6.476], [7.857, 6.432, 12.309], [4.845, 3.787, 12.969], [4.308, 3.884, 6.406], [0.837, 3.605, 13.838], [6.549, 1.336, 11.695], [9.495, 9.501, 8.823], [7.973, 9.884, 5.283], [5.726, 4.216, 5.683], [7.394, 2.097, 5.55], [3.8, 10.243, 7.511], [0.882, 10.088, 11.752], [7.485, 3.846, 7.6], [7.495, 5.748, 9.592], [7.238, 3.66, 5.987], [0.405, 1.994, 6.766], [0.044, 1.972, 10.807], [7.377, 3.934, 11.629], [1.698, 5.361, 7.753], [7.127, -0.092, 15.62], [2.68, 9.256, 8.134], [3.674, 3.91, 10.621], [2.399, 9.617, 11.337], [8.205, 2.02, 9.904], [7.784, 0.582, 7.612], [1.443, 4.853, 6.222], [3.001, 4.612, 5.712], [8.653, 7.269, 17.835], [8.394, 4.509, 5.208], [8.338, 4.94, 8.457], [3.43, 1.327, 7.407], [1.965, 6.646, 8.692], [0.536, 7.417, 8.749], [7.205, 10.305, 11.455], [4.382, 4.26, 8.01], [9.476, 4.21, 9.421], [0.031, 8.687, 7.879], [7.431, 8.528, 7.455], [2.44, 9.606, 9.711], [3.504, -0.017, 12.054], [5.883, 9.343, 15.343], [0.649, 3.451, 6.13], [0.347, 5.81, 5.419], [7.07, 9.816, 9.879], [4.195, 2.248, 6.319], [9.213, 5.822, 5.734], [9.158, 5.789, 7.361], [6.994, 2.591, 10.774], [9.852, 1.128, 5.886], [7.277, 0.02, 17.225], [10.238, 0.724, 11.825], [8.248, 0.815, 6.059], [3.086, 7.684, 8.073], [8.273, 8.459, 6.039], [10.147, 2.132, 8.162], [1.994, 6.535, 11.537], [4.396, 3.31, 9.312], [3.798, 1.894, 8.879], [10.159, 2.604, 14.323], [2.511, 8.055, 11.925], [5.911, 3.07, 9.726], [9.513, 0.717, 21.33], [5.589, 9.554, 22.031], [7.279, 5.164, 18.366], [4.315, 2.411, 23.229], [5.788, 5.874, 21.718], [3.174, 1.566, 14.816], [9.995, 7.508, 20.784], [2.677, 3.827, 19.558], [5.151, 6.763, 14.524], [8.976, 9.464, 19.582], [1.188, 2.284, 19.759], [3.209, 7.437, 22.975], [8.34, 9.727, 14.805], [1.421, 4.087, 21.536], [5.682, 2.341, 21.688], [8.142, 0.674, 22.866], [0.751, 6.084, 21.518], [6.484, 1.234, 14.871], [3.345, 9.29, 14.908], [2.768, 0.31, 19.11], [2.968, 4.09, 22.838], [3.77, 9.392, 23.424], [9.275, 3.587, 20.987], [7.635, 6.518, 20.74], [10.85, 2.285, 21.795], [10.29, 8.374, 18.432], [6.388, 7.823, 22.52], [7.237, 5.662, 23.216], [4.175, 3.994, 21.193], [6.703, 4.06, 21.311], [4.602, 3.451, 15.809], [9.103, 9.196, 22.829], [1.514, 8.032, 22.066], [8.569, 5.54, 16.719], [1.136, 9.661, 19.544], [4.322, 8.913, 16.716], [8.014, 3.561, 19.334], [8.364, 7.296, 22.39], [2.822, 5.283, 15.219], [9.511, 2.344, 23.348], [10.553, 9.441, 16.907], [1.838, 2.42, 23.4], [1.939, 5.846, 23.279], [1.493, 0.428, 21.86], [4.319, 0.367, 17.322], [6.963, 7.302, 19.007], [3.515, 5.2, 18.134], [8.962, 1.694, 18.759], [10.6, 9.524, 21.267], [4.242, 7.464, 21.317], [1.119, 6.861, 18.319], [3.501, 2.071, 16.795], [6.526, -0.269, 23.606], [1.699, 5.622, 16.87], [6.553, 2.194, 19.516], [1.816, 0.971, 17.509], [10.464, 5.347, 15.962], [3.633, 6.985, 19.23], [7.493, 0.297, 19.188], [5.384, 6.175, 19.708], [8.275, 3.988, 22.714], [3.536, 8.965, 18.735], [6.806, 0.613, 21.302], [0.865, 7.562, 14.277], [2.386, 5.866, 20.308], [7.036, 2.427, 23.196], [9.667, 5.72, 22.726], [4.192, 0.615, 21.352], [4.394, 5.702, 23.237], [10.634, 2.25, 17.787], [3.068, 0.811, 22.999], [1.794, 3.592, 17.502], [10.63, 9.612, 14.812], [2.995, 7.283, 14.3], [4.572, 0.143, 13.856], [6.614, 3.292, 14.368], [5.557, 7.456, 17.49], [5.518, 5.771, 11.271], [6.948, 4.702, 15.822], [10.302, 1.232, 13.373], [8.418, 6.774, 15.062], [8.818, -0.032, 11.684], [9.525, 3.996, 17.954], [0.507, 6.156, 11.737], [6.932, 7.769, 13.969], [8.769, 3.391, 14.09], [2.965, 3.549, 14.093], [3.719, 2.253, 18.955], [10.309, 1.958, 15.804], [3.098, 7.29, 16.599], [9.96, 5.774, 13.69], [4.984, 5.561, 16.331]]}, "notes_on_the_results": {"known_limit": "Where our DFT code holds a lanthanide's 4f shell in the core, it uses pslibrary's PAW files with an added f projector. That projector was set by agreement with VASP, so a repeat in VASP isn't wholly independent. "}, "run_times": ["melt and quench of 2 cells with the learned potential PET-MAD, 64 runs (164 atoms): 2,552 to 5,030 s each on 4 vCPUs (AMD EPYC, Intel Xeon).", "r²SCAN relaxation in our DFT code, 128 runs (164 atoms): 147 to 1,136 s each on 16 vCPUs (AMD EPYC, Intel Xeon).", "HSE06 single point in our DFT code, 4 runs (164 atoms): 464 to 1,301 s each on 16 vCPUs (AMD EPYC, Intel Xeon)."]}